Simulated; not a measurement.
{"formula": "La4AuTeSe2", "space_group": "P2/m", "property": "band gap", "method": {"name": "HSE06, without phonons or spin–orbit coupling", "program": "dft", "known_error": "In our tests HSE06 left no gap in two magnets that are measured to have one of about 1 eV or more."}, "notes": ["The calculation keeps the crystal's symmetry, so it could miss a gap that needs orbitals or charges to order, or atoms to pair."], "caution": "The crystal's structure or ground state is in some doubt; see the notes after the results.", "structure": {"cell": {"a": 7.682, "b": 4.314, "c": 7.67, "beta": 108.92}, "sites": [["La", "2m", 0.2398, 0, 0.7347], ["La", "2n", 0.241, 0.5, 0.2515], ["Au", "1a", 0, 0, 0], ["Te", "1e", 0.5, 0.5, 0], ["Se", "1f", 0, 0.5, 0.5], ["Se", "1g", 0.5, 0, 0.5]], "relaxed_in": "r²SCAN+rVV10", "starting_structure": "a calculated one from the Alexandria database"}, "values": {"band_gap_eV": 0.0}, "ground_state": {"method": "r²SCAN+rVV10", "program": "dft", "energy_above_hull_meV_per_atom": 45, "band_gap_eV": 0.0, "band_gap_with_spin_orbit_eV": 0.0, "magnetic_order": "ferromagnetic", "kind_of_order_is_decided_in_this_method": false}, "notes_on_the_results": {"notes": ["Neither spin has a gap at the Fermi level in HSE06.", "The remaining notes are on the crystal's structure and ground state.", "DFT often gives a metal weak moments that the real one lacks, so this one's may not be real."]}, "run_times": {"this_property": ["HSE06 single point with band energies (8 atoms, 72 k-points, bands at 15 k-points, spin-polarised): 99 s on 16 vCPUs (AMD EPYC)."]}}